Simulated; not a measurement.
{"formula": "Sc4Co2RuSn", "space_group": "R-3m", "property": "electric field gradients and quadrupole couplings", "method": {"name": "r²SCAN", "program": "dft", "known_error": "In our tests on 74 crystals, none a known magnet or with a U, 83 quadrupole couplings lay typically 10% from the measured ones, but small ones can be far off, and in four salts with nearly degenerate d orbitals Fe's Mössbauer splittings were mostly 1.6 to 3 times too large."}, "notes": ["The gradients are for atoms at rest. Vzz is the tensor's principal value of largest size. A coupling is the size of eQVzz/h, for the isotope's tabulated quadrupole moment Q (Stone, IAEA, INDC(NDS)-0833, 2021). A site's number counts its element's sites in the structure's order.", "Spin–orbit coupling is left out, which can move the gradients at and beside Sn. In our tests it moved some heavy elements' by next to nothing, and Bi's in Bi₂Se₃ by over half.", "The gradients are those of the magnetic state, whose order, uneven filling of the orbitals or slight distortion can give a site a gradient or an asymmetry that the structure's symmetry forbids. Where it makes a site's atoms differ, the largest is given. An NQR line leaves out the hyperfine field of that order, which would split it.", "The remaining notes are on the crystal's structure and ground state.", "r²SCAN puts the magnetic metals Cr, Fe and Co too low in energy beside many of their compounds, so one that has been made can seem unstable, most of all where that element is among its competing phases.", "r²SCAN can give a metal moments that are too large, or that the real one lacks, and can choose the wrong order."], "caution": "Some of these results are doubtful; see the notes after them.", "structure": {"cell": {"a": 4.645, "c": 22.868}, "sites": [["Sc", "6c", 0, 0, 0.1153], ["Sc", "6c", 0, 0, 0.3681], ["Co", "6c", 0, 0, 0.2482], ["Ru", "3a", 0, 0, 0], ["Sn", "3b", 0, 0, 0.5]], "relaxed_in": "r²SCAN", "starting_structure": "a calculated one from the Alexandria database"}, "values": {"sites": {"Sc1": {"Vzz_1e21_V_per_m2": -1.21, "asymmetry": 0.0, "Vzz_axis": "along c (towards a neighbouring Ru)", "isotope": "45Sc", "quadrupole_coupling_size_MHz": 6.46, "highest_NQR_line_MHz": 1.38}, "Sc2": {"Vzz_1e21_V_per_m2": 1.5, "asymmetry": 0.0, "Vzz_axis": "along c (along its bonds to Co and Sn)", "isotope": "45Sc", "quadrupole_coupling_size_MHz": 7.99, "highest_NQR_line_MHz": 1.71}, "Co": {"Vzz_1e21_V_per_m2": -0.49, "asymmetry": 0.0, "isotope": "59Co", "quadrupole_coupling_size_MHz": 4.98, "highest_NQR_line_MHz": 1.07}, "Ru": {"Vzz_1e21_V_per_m2": 5.44, "asymmetry": 0.0, "isotope": "101Ru", "quadrupole_coupling_size_MHz": 60.5, "highest_NQR_line_MHz": 18.2}, "Sn": {"Vzz_1e21_V_per_m2": -4.09, "asymmetry": 0.0}}}, "ground_state": {"method": "r²SCAN", "program": "dft", "energy_above_hull_meV_per_atom": 31, "magnetic_order": "antiferromagnetic"}, "notes_on_the_results": {"notes": ["At Co, Ru and Sn, a coarser mesh of k-points may change the gradient by up to a quarter, or by 0.04 × 10²¹ V/m² where it is small."]}, "run_times": {"this_property": ["r²SCAN single point with electric field gradients, 2 runs (16 atoms, spin-polarised): 35 s (784 k-points) and 40 s (392 k-points) on 16 vCPUs."]}}